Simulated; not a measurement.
{"formula": "Sc6FeP2", "space_group": "Pmc2_1", "property": "magnetic moments under pressure", "method": {"name": "r²SCAN, from cells of slightly less and more volume with the shape and atoms relaxed, at 0 K", "program": "dft", "known_error": "In our tests of r²SCAN on three strongly magnetic metals, the net moment's fall with pressure was within 12% of the measured one in two of them, but three times too small in YFe₂, and in 29 crystals whose d ln m/d ln V was 1 or more, another meta-GGA found no magnetic order in half, and typically differed by a factor of two in the rest."}, "notes": ["The remaining notes are on the crystal's structure and ground state.", "r²SCAN puts the magnetic metals Cr, Fe and Co too low in energy beside many of their compounds, so one that has been made can seem unstable, most of all where that element is among its competing phases.", "r²SCAN can give a metal moments that are too large, or that the real one lacks, and can choose the wrong order."], "caution": "Some of these results are doubtful; see the notes after them.", "values": {"log_moment_slope_with_log_volume": 1.62, "hydrostatic_bulk_modulus_GPa": 82.5}, "structure": {"cell": {"a": 3.865, "b": 12.363, "c": 7.185}, "sites": [["Sc", "2a", 0, 0.0407, 0], ["Sc", "2a", 0, 0.2503, 0.37], ["Sc", "2a", 0, 0.4557, 0.9904], ["Sc", "2b", 0.5, 0.1281, 0.6673], ["Sc", "2b", 0.5, 0.2473, 0.0368], ["Sc", "2b", 0.5, 0.3739, 0.6578], ["Fe", "2a", 0, 0.2593, 0.7962], ["P", "2b", 0.5, 0.0824, 0.2919], ["P", "2b", 0.5, 0.4165, 0.2839]], "relaxed_in": "r²SCAN", "starting_structure": "a calculated one from the Alexandria database"}, "ground_state": {"method": "r²SCAN", "program": "dft", "energy_above_hull_meV_per_atom": 57, "magnetic_order": "ferrimagnetic"}, "notes_on_the_results": {"notes": ["With 2% less and more volume (steps of 0.02 in ln V), and the shape and atoms relaxed, in the same magnetic order, the pressure changes by +1.71 and −1.59 GPa, which is a bulk modulus of 82.5 GPa. Each 1% of volume changes a by 0.49%, b by 0.26% and c by 0.25%.", "The integral of the spin density's size, which is 0.77 μB per atom, changes by −3.38% when squeezed and by +3.09% when stretched, so d ln m/d ln V is 1.62. The net moment changes by −0.040 and +0.032 μB per formula unit.", "Its elastic constants didn't settle whether the structure is mechanically stable, and these results are for it with its symmetry kept.", "The remaining notes are on the crystal's structure and ground state.", "The crystal's relaxation began in space group P-62m with 9 atoms in the primitive cell, and didn't keep that symmetry."]}, "run_times": {"this_property": ["r²SCAN relaxation in a fixed cell, 8 runs (36 atoms, 132 k-points, spin-polarised): from 3.7 min (3 steps) to 6.4 min (4 steps) on 16 vCPUs, summing to 43 min."]}}